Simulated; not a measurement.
{"formula": "CuHg2AlSe4", "space_group": "I-4", "property": "surface energy and band edges", "of": {"face": "(1 1 0)", "termination": "half a plane of CuHg, with Se at 0.17 Å beneath it as cut"}, "method": {"name": "r²SCAN+rVV10 on a slab", "program": "dft"}, "notes": ["The cut leaves half of one plane on each side, and a face that ends in a whole plane can have very different values.", "The cut breaks 8.4 Hg–Se (2.66 to 2.68 Å) and 4.2 Cu–Se (2.39 Å) bonds per nm², for the two new faces together.", "The slab is bare and stoichiometric. A learned potential (PET-OMat) chose its cut and starting positions, from which r²SCAN+rVV10 relaxed it.", "The values leave out spin–orbit coupling.", "The remaining notes are on the crystal's structure and ground state.", "r²SCAN+rVV10 puts Cu's and Ag's filled d levels too high, so such a compound's gap is typically 0.6 to 1.1 eV too narrow, and can close."], "caution": "Some of these results are doubtful; see the notes after them.", "values": {"surface_energy_J_per_m2": null, "ionisation_energy_eV": null, "electron_affinity_eV": null}, "structure": {"cell": {"a": 5.887, "c": 11.466}, "sites": [["Cu", "2a", 0, 0, 0], ["Hg", "2b", 0, 0, 0.5], ["Hg", "2c", 0, 0.5, 0.25], ["Al", "2d", 0, 0.5, 0.75], ["Se", "8g", 0.21, 0.2506, 0.8758]], "relaxed_in": "r²SCAN+rVV10", "starting_structure": "a calculated one from the Alexandria database", "slab": {"atoms": 48, "thickness_A": 12.5, "surface_cell": {"a": 8.33, "b": 11.47, "gamma": 90.0}}}, "ground_state": {"method": "r²SCAN+rVV10", "program": "dft", "energy_above_hull_meV_per_atom": 7, "magnetic_order": "none"}, "notes_on_the_results": {"notes": ["More than 3.5 Å below the face, neighbouring atoms move 0.5 Å against each other as the slab relaxes, so it may no longer be a piece of this crystal. So its figures are unreliable, and none is given as a value."], "on_the_method": {"known_error": "None applies, since it gives no value."}}, "run_times": {"this_property": ["The learned potential PET-OMat, first guess at the structure, which DFT may not use (8 atoms): 10 s on 4 vCPUs (Intel Xeon).", "The learned potential PET-OMat, screening and relaxations of candidate slabs, 3 runs (at most 128 atoms): from 85 s (1 face) to 4.8 min (14 faces) on 16 vCPUs (AMD EPYC), summing to 7.9 min.", "r²SCAN+rVV10 single point, 27 runs: from 11 s (8 atoms, 170 k-points) to 13 min (128 atoms, 20 k-points, cell with vacuum) on 16 vCPUs (AMD EPYC), summing to 65 min.", "r²SCAN+rVV10 single point (8 atoms, 144 k-points): 20 s on 4 vCPUs (AMD EPYC).", "r²SCAN+rVV10 relaxation in a fixed cell, 9 runs (cell with vacuum): from 72 s (40 atoms, 8 k-points, 6 steps) to 6.3 min (64 atoms, 24 k-points, 7 steps) on 16 vCPUs (AMD EPYC), summing to 26 min.", "r²SCAN+rVV10 single point with band energies (64 atoms, 10 k-points, bands at 22 k-points, cell with vacuum): 3.7 min on 16 vCPUs (AMD EPYC).", "r²SCAN+rVV10 single point with band energies, 2 runs (8 atoms, bands at 1 k-point): 10 s (75 k-points) and 14 s (5×5×5 k-mesh) on 4 vCPUs (AMD EPYC).", "HSE06 single point with band energies, 2 runs (8 atoms, 75 k-points): 18 s (bands at 1 k-point) and 31 s (bands at 3 k-points) on 16 vCPUs (AMD EPYC).", "HSE06 single point, 2 runs: 31 s (8 atoms, 75 k-points) and 15 min (40 atoms, 3 k-points, cell with vacuum) on 16 vCPUs (AMD EPYC).", "HSE06 single point (48 atoms, 6 k-points, cell with vacuum): 37 min on 32 vCPUs (AMD EPYC).", "Together these used 52 vCPU-hours.", "These runs were for 6 cuts of its faces together."]}}